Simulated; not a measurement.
{"formula": "KSrUCl6", "space_group": "P-31c", "property": "band gap", "method": {"name": "HSE06, without phonons or spin–orbit coupling", "program": "dft", "known_error": "We have no test on such magnets, and in our tests on four magnetic dioxides of actinides HSE06 missed the measured gap by 0.3 eV on average."}, "notes": ["Spin–orbit coupling, which is left out, splits a partly filled f shell, and may change this gap markedly.", "The remaining notes are on the crystal's structure and ground state.", "The ground state's moments on uranium are the spins alone, without the orbital moments that spin–orbit coupling brings. The real moments on uranium, and their order, may be quite different, or they may vanish.", "r²SCAN+U can choose the wrong magnetic order, or give one to a crystal that really has none."], "caution": "The crystal's structure or ground state is in some doubt; see the notes after the results.", "values": {"band_gap_eV": 3.33, "gap_type": "direct", "valence_top_at": "M", "conduction_bottom_at": "M", "least_direct_gap_eV": 3.33, "band_gap_with_spin_orbit_eV": null, "sizes_of_the_largest_moments_within_atomic_spheres_μB": {"U": 2.72}}, "structure": {"cell": {"a": 7.466, "c": 12.885}, "sites": [["K", "2b", 0, 0, 0], ["Sr", "2c", "1/3", "2/3", 0.25], ["U", "2d", "2/3", "1/3", 0.25], ["Cl", "12i", 0.0121, 0.3664, 0.6317]], "relaxed_in": "r²SCAN+U (U = 1 eV on uranium)", "starting_structure": "a calculated one from the Alexandria database"}, "ground_state": {"method": "r²SCAN+U", "program": "dft", "energy_above_hull_meV_per_atom": 55, "band_gap_eV": 2.58, "band_gap_with_spin_orbit_eV": 2.34, "magnetic_order": "ferromagnetic", "kind_of_order_is_decided_in_this_method": false}, "notes_on_the_results": {"notes": ["Both edges belong to the majority spin.", "HSE06 with spin–orbit coupling isn't set up here for magnets. The change that the coupling makes in r²SCAN+U would leave a gap of 3.10 eV, but what it does to this partly filled shell there needn't hold in HSE06.", "The remaining notes are on the crystal's structure and ground state.", "The magnetic order is undecided, since the lowest states are too close to rank with confidence. The spins lie 7.5 Å or more apart and hardly couple, so they would be paramagnetic at all but the lowest temperatures."]}, "run_times": {"this_property": ["HSE06 single point with band energies (18 atoms, 18 k-points, bands at 3 k-points, spin-polarised): 8.9 min on 16 vCPUs (Intel Xeon).", "HSE06 single point with band energies (18 atoms, 18 k-points, bands at 3 k-points, spin-polarised): 3.2 min on 32 vCPUs (Intel Xeon).", "PBEsol+U single point, 7 runs (18 atoms, 2×2×2 k-mesh, spin-polarised): 20 s to 7.5 min each on 4 vCPUs (Intel Xeon), summing to 25 min.", "PBEsol+U search for the lowest filling of the orbitals (18 atoms, 2×2×2 k-mesh, spin-polarised, light settings): 7.9 min on 4 vCPUs (Intel Xeon).", "Together these used 6.2 vCPU-hours."]}}